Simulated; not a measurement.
{"formula": "Sc3ZnAl2", "space_group": "P4/mmm", "property": "relaxed structure and formation energy", "method": {"name": "r²SCAN", "program": "dft", "known_error": "On alloys and other crystals with few anions or none in our tests, it missed measured formation enthalpies by 0.05 eV per atom and volumes by 1.5% on average. Its competing phases and elements may have used one too. Put on one zero, their energies agreed within 0.13 meV per atom in nine of ten, but about one magnetic run in fifty ended in another state."}, "notes": ["A learned potential took the relaxation's first steps, and DFT finished it. No distortion of lower symmetry was looked for, except any that an order of spins or orbitals brings, so the crystal may be unstable against one.", "The hull is built from a list of measured and predicted phases of these elements, in the same method. Most of those were relaxed by a learned potential and then loosely by DFT, which in a few left the potential's cell as it was.", "In our tests the cohesive energies of 22 transition metals missed by 0.4 eV per atom on average, and a compound carries its elements' errors in proportion.", "The states at the Fermi level are averaged over about 0.1 eV.", "A label such as Sc1 counts that element's sites, in the structure's order.", "The formation energy is relative to hcp Sc (ferromagnetic in r²SCAN, unlike the real metal; the moments lower that metal by about 40 meV per Sc atom), hcp Zn and fcc Al.", "Our list of phases has no other structure of this formula, so none was compared."], "values": {"formation_energy_eV_per_atom": -0.459, "energy_above_hull_meV_per_atom": 0, "cohesive_energy_eV_per_atom": 3.92, "band_gap_eV": 0.0, "states_at_fermi_level_per_eV_per_atom": 0.5, "unenhanced_sommerfeld_coefficient_mJ_per_K2_per_mol_of_atoms": 1.17, "density_g_per_cm3": 3.71, "volume_Å3_per_atom": 18.97, "magnetic_order": "none", "dimensions_of_bonding": 3, "is_polar": false, "nearest_neighbours_Å": {"Sc–Zn": 2.87, "Sc–Al": 2.93}, "neighbours": {"Sc1": "8 Al at 2.94 Å and 6 Sc (4 at 3.32 and 2 at 3.53 Å)", "Sc2": "4 Zn at 2.87 Å, 4 Al at 2.93 Å and 6 Sc (1 at 3.30, 4 at 3.32 and 1 at 3.53 Å)", "Zn": "8 Sc at 2.87 Å and 4 Zn at 3.32 Å", "Al": "8 Sc (4 at 2.93 and 4 at 2.94 Å) and 4 Al at 3.32 Å"}, "shortest_distances_of_other_pairs_Å": {"Zn–Al": 3.4}, "lowest_mixture_of_other_formulas": [{"formula": "Sc6ZnAl5", "space_group": "Cmmm", "share_of_atoms": 0.714, "formation_energy_eV_per_atom": -0.469, "structure_is_from": "Alexandria"}, {"formula": "Sc4Zn3Al", "space_group": "R-3m", "share_of_atoms": 0.286, "formation_energy_eV_per_atom": -0.428, "structure_is_from": "Alexandria"}], "energy_above_that_mixture_meV_per_atom": -1}, "structure": {"cell": {"a": 3.315, "c": 10.359}, "sites": [["Sc", "1a", 0, 0, 0], ["Sc", "2g", 0, 0, 0.341], ["Zn", "1d", 0.5, 0.5, 0.5], ["Al", "2h", 0.5, 0.5, 0.1715]], "relaxed_in": "r²SCAN", "before_relaxation": {"source": "a calculated one from the Alexandria database", "space_group": "P4/mmm", "cell": {"a": 3.333, "c": 10.339}, "sites": [["Sc", "1a", 0, 0, 0], ["Sc", "2g", 0, 0, 0.3401], ["Zn", "1d", 0.5, 0.5, 0.5], ["Al", "2h", 0.5, 0.5, 0.1708]]}}, "notes_on_the_results": {"notes": ["The relaxed crystal is itself among the listed phases, one from Alexandria.", "No lower state came from starting with parallel or opposed spins. The first, coarse run had moments, which died in the relaxation."]}, "run_times": {"relaxation_and_ground_state": ["The learned potential PET-MAD, first guess at the structure, which DFT may not use (6 atoms): 13 s on 4 vCPUs (AMD EPYC).", "r²SCAN single point, 12 runs: from 6 s (6 atoms, 288 k-points, light settings) to 16 s (6 atoms, 288 k-points, spin-polarised, light settings) on 4 vCPUs (AMD EPYC), summing to 2.0 min.", "r²SCAN relaxation, 3 runs (6 atoms): from 7 s (768 k-points, 5 steps) to 45 s (324 k-points, spin-polarised, 7 steps) on 16 vCPUs (AMD EPYC), summing to 74 s.", "r²SCAN single point with band energies (6 atoms, 392 k-points, bands at 196 k-points): 14 s on 4 vCPUs (AMD EPYC).", "Together these used 29 vCPU-minutes."]}}